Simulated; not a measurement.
{"formula": "Cs2TlYBr6", "space_group": "P2_1/c", "property": "effective masses", "method": {"name": "r²SCAN+rVV10 without spin–orbit coupling or phonons, as the bare bands' conductivity masses, averaged over each edge's carriers at 300 K", "program": "The DFT code and BoltzTraP2 26.3.1", "known_error": "Without spin–orbit coupling, masses in compounds of Tl, Pb, Bi, Po or At can be far off, and in our tests on two lead chalcogenides were about four times the measured ones or more."}, "notes": ["A carrier's mass is the harmonic mean over directions.", "The distance to the next band is the least at one k-point, among the states within 0.1 eV of the edge.", "Spin–orbit coupling on its heavy atoms can change the masses markedly.", "Spin–orbit coupling splits a degenerate valence top, and can make the holes' density-of-states mass lighter.", "Coordinates of k are in the reciprocal axes of the conventional cell.", "The remaining notes are on the crystal's structure and ground state.", "The gap of a halide in r²SCAN+rVV10 is typically 25 to 35% too narrow, by our tests.", "With spin–orbit coupling a gap in r²SCAN+rVV10 is usually too narrow, so it needn't be nearer the real one than the gap without."], "structure": {"cell": {"a": 7.804, "b": 8.564, "c": 13.978, "beta": 122.96}, "sites": [["Cs", "4e", 0.2208, 0.0769, 0.7533], ["Tl", "2a", 0, 0, 0], ["Y", "2d", 0.5, 0, 0.5], ["Br", "4e", 0.1647, 0.17, 0.4648], ["Br", "4e", 0.2945, 0.7174, 0.4635], ["Br", "4e", 0.3426, 0.0121, 0.2672]], "relaxed_in": "r²SCAN+rVV10", "starting_structure": "a calculated one from the Alexandria database"}, "values": {"electron_mass_mₑ": 0.94, "electron_masses_by_direction_mₑ": {"along b": 0.57, "at 10° from a": 1.0, "at 10° from the normal to the ab plane": 2.1}, "electron_density_of_states_mass_mₑ": 1.1, "effective_density_of_conduction_states_at_300_K_per_cm3": 2.9e+19, "conduction_bottom_at": "zone-boundary point k = (0.5, 0, 0)", "distance_to_the_next_conduction_band_eV": 0.0, "hole_mass_mₑ": 1.4, "hole_masses_by_direction_mₑ": {"at 7° from a": 1.1, "at 7° from the normal to the ab plane": 1.4, "along b": 2.1}, "hole_density_of_states_mass_mₑ": 2.2, "effective_density_of_valence_states_at_300_K_per_cm3": 7.9e+19, "valence_top_at": "zone-boundary point k = (0, 0.5, 0.5)", "distance_to_the_next_valence_band_eV": 0.0}, "ground_state": {"method": "r²SCAN+rVV10", "program": "dft", "energy_above_hull_meV_per_atom": 22, "magnetic_order": "none"}, "notes_on_the_results": {"notes": ["Two bands meet at the valence top, to within 5 meV."]}, "run_times": {"this_property": ["r²SCAN+rVV10 single point with band energies, 6 runs (20 atoms, 12 k-points): from 19 s (bands at 25 k-points) to 81 s (bands at 258 k-points) on 16 vCPUs (Intel Xeon), summing to 5.7 min.", "BoltzTraP2, band interpolation and Boltzmann transport (20 atoms, 8 bands, 467 irreducible k-points): 8 s on 4 vCPUs (AMD EPYC).", "Together these used 91 vCPU-minutes."]}}